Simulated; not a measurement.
{"formula": "MgPd5Pt2", "space_group": "Pbam", "property": "orbital make-up of the electronic states", "method": {"name": "r²SCAN, with Löwdin's projections of the states", "program": "our DFT code", "known_error": "In our tests on 61 crystals, our DFT code and VASP agreed within 0.05 eV on a centre and 1 point on a share nine times in ten, but another choice of orbitals often changes a share by 10 to 60% of itself, and typically moves a centre by 0.1 eV, or by 0.3 for an early metal's d and 0.7 for a metal's p."}, "notes": ["Our DFT code projects the states on free atoms' orbitals, made orthogonal by Löwdin's method, and our own script averages over energy, so counts and shares are approximate.", "A shell's centre is the mean energy of the middle 80% of its filled states, over all its element's atoms, and its marks are the means around their 10% and 90% points. Its count includes its share of the bonds, so a formally empty shell has one too.", "Energies are from the Fermi level, and states are counted down to −12 eV. A shell may have gaps between its marks, so its centre is a mean and needn't be a level. Weight in a distant band can pull a mark far out, and the centre too.", "Densities of states are of both spins, and are converged to about 5%, except beside narrow peaks and in dips. Those at the Fermi level are averaged over about 0.1 eV, so beside a steep edge they take in its tail.", "The rest of the states lies in shells that aren't named, such as most elements' outer s, or in no orbital, as between the atoms. Most metals' empty p shells aren't projected on, so their neighbours' counts and shares take in part of that weight.", "These states are calculated without spin–orbit coupling, which would split Pt 5d."], "structure": {"cell": {"a": 5.499, "b": 11.042, "c": 3.969}, "sites": [["Mg", "2a", 0, 0, 0], ["Pd", "2c", 0, 0.5, 0], ["Pd", "4g", 0.0165, 0.2472, 0], ["Pd", "4h", 0.2387, 0.8766, 0.5], ["Pt", "4h", 0.2381, 0.6261, 0.5]], "relaxed_in": "r²SCAN", "starting_structure": "a calculated one from the Alexandria database"}, "values": {"filled_shells": {"Pd 4d": {"electrons_per_atom": 9.3, "centre_eV": -2.65, "lower_mark_eV": -4.8, "upper_mark_eV": -0.6}, "Pt 5d": {"electrons_per_atom": 9.1, "centre_eV": -2.89, "lower_mark_eV": -4.9, "upper_mark_eV": -0.6}}, "states_at_the_fermi_level_per_eV_per_atom": 1.21, "mean_states_per_eV_per_atom_in_ranges_from_the_fermi_level": {"−1.5 to 0 eV": 1.51, "−0.3 to 0 eV": 1.39, "0 to 0.3 eV": 0.82, "0 to 1.5 eV": 0.41}, "shares_at_the_fermi_level_percent": {"Pd 4d": 63, "Pt 5d": 29, "the rest": 8}, "states_at_the_fermi_level_per_eV_per_atom_of_its_element": {"Pd 4d": 1.22, "Pt 5d": 1.4}}, "ground_state": {"method": "r²SCAN", "program": "our DFT code", "energy_above_hull_meV_per_atom": 20, "magnetic_order": "none"}, "notes_on_the_results": {"notes": ["Within 1.5 eV of the Fermi level the density of states, per eV and atom and averaged over about 0.1 eV, is highest (1.85) at −1.35 eV. Within 1.5 eV of the Fermi level it is lowest (0.24) at +0.75 eV."]}, "run_times": {"this_property": ["Our DFT code, r²SCAN single point with density of states (16 atoms, 252 k-points, 1,224-point k-mesh for the density of states): 62 s on 16 vCPUs (AMD EPYC)."]}}